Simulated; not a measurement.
{"formula": "Li2ZrSn3S6", "space_group": "C2/m", "property": "band gap", "method": {"name": "HSE06, without phonons or spin–orbit coupling, but for the values that name the coupling", "program": "dft", "known_error": "In our tests on 150 semiconductors to which it gave 1 to 4 eV, HSE06 missed the measured gap by 0.3 eV on average, and was up to about 1 eV too narrow in ionic ones."}, "notes": ["The change that spin–orbit coupling makes to the gap is from HSE06 made self-consistent with it.", "Coordinates of k are in the reciprocal axes of the conventional cell."], "values": {"band_gap_eV": 1.28, "gap_type": "indirect", "valence_top_at": "zone-boundary point k = (0, 0, 0.5)", "conduction_bottom_at": "zone-boundary point k = (0, 1, 0.5)", "least_direct_gap_eV": 1.58, "least_direct_gap_at": "zone-boundary point k = (0, 0, 0.5)", "band_gap_with_spin_orbit_eV": 1.26, "least_direct_gap_with_spin_orbit_eV": 1.56}, "structure": {"cell": {"a": 6.783, "b": 11.877, "c": 6.88, "beta": 106.64}, "sites": [["Li", "4g", 0, 0.3061, 0], ["Zr", "2a", 0, 0, 0], ["Sn", "2d", 0, 0.5, 0.5], ["Sn", "4h", 0, 0.1633, 0.5], ["S", "4i", 0.2202, 0, 0.7443], ["S", "8j", 0.2351, 0.1518, 0.2137]], "relaxed_in": "r²SCAN", "starting_structure": "a calculated one from the Alexandria database"}, "ground_state": {"method": "r²SCAN", "program": "dft", "energy_above_hull_meV_per_atom": 91, "band_gap_eV": 0.89, "band_gap_with_spin_orbit_eV": 0.88, "magnetic_order": "none"}, "run_times": {"this_property": ["HSE06 single point with band energies, 2 runs (12 atoms, bands at 1 k-point): 10 s (18 k-points) and 15 s (4×4×4 k-mesh) on 16 vCPUs (AMD EPYC).", "HSE06+SOC single point with band energies (12 atoms, 18 k-points, bands at 1 k-point): 27 s on 16 vCPUs (AMD EPYC).", "Together these used 14 vCPU-minutes."]}}